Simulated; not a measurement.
{"formula": "SnSb2O6", "space_group": "P-31m", "property": "relaxed structure and formation energy", "method": {"name": "r²SCAN", "program": "our DFT code", "known_error": "On oxides and halides in our tests, it missed measured formation enthalpies by 0.07 eV per atom and volumes by 1% on average. Its competing phases and elements may have used any of our builds. Put on one zero, their energies agreed within 0.13 meV per atom in nine of ten, but about one magnetic run in fifty ended in another state."}, "notes": ["A learned potential took the relaxation's first steps, and DFT finished it. No distortion of lower symmetry was looked for, except any that an order of spins or orbitals brings, so the crystal may be unstable against one.", "The values with spin–orbit coupling rest on a further run, with no atom moved. All the others leave it out. In our tests on six compounds, our DFT code and VASP differed by 0.01 eV per atom on average in the coupling's effect on the formation energy.", "The hull is built from a list of measured and predicted phases of these elements, in the same method. Most of those were relaxed by a learned potential and then loosely by DFT, which in a few left the potential's cell as it was.", "Our list of phases has no other structure of this formula, so none was compared.", "The gap in r²SCAN is typically 20 to 30% too narrow, by our tests."], "structure": {"cell": {"a": 5.313, "c": 5.267}, "sites": [["Sn", "1a", 0, 0, 0], ["Sb", "2d", "1/3", "2/3", 0.5], ["O", "6k", 0.3753, 0, 0.2914]], "relaxed_in": "r²SCAN", "before_relaxation": {"source": "a calculated one from the Alexandria database", "space_group": "P-31m", "cell": {"a": 5.375, "c": 5.321}, "sites": [["Sn", "1a", 0, 0, 0], ["Sb", "2d", "1/3", "2/3", 0.5], ["O", "6k", 0.375, 0, 0.2898]]}}, "values": {"formation_energy_eV_per_atom": -1.461, "energy_above_hull_meV_per_atom": 161, "cohesive_energy_eV_per_atom": 4.28, "band_gap_eV": 1.6, "gap_is_direct": false, "least_direct_gap_eV": 2.01, "density_g_per_cm3": 5.91, "volume_Å3_per_atom": 14.31, "magnetic_order": "none", "formation_energy_with_spin_orbit_eV_per_atom": -1.448, "band_gap_with_spin_orbit_eV": 1.6, "least_direct_gap_with_spin_orbit_eV": 2.0, "dimensions_of_bonding": 3, "is_polar": false, "nearest_neighbours_Å": {"Sb–O": 2.0, "Sn–O": 2.52}, "neighbours": {"Sn": "6 O at 2.52 Å [SnO₆ octahedron, angles 87 to 93°]", "Sb": "6 O at 2.00 Å [SbO₆ octahedron, angles 80 to 96°]", "O": "2 Sb at 2.00 Å (100° apart) and 1 Sn at 2.52 Å"}, "shortest_distances_of_other_pairs_Å": {"Sb–Sb": 3.07}, "lowest_mixture_of_other_formulas": [{"formula": "SbO2", "space_group": "C2/c", "share_of_atoms": 0.667, "formation_energy_eV_per_atom": -1.499, "structure_is_from": "the Materials Project"}, {"formula": "SnO2", "space_group": "P4_2/mnm", "share_of_atoms": 0.333, "formation_energy_eV_per_atom": -1.869, "structure_is_from": "the Materials Project"}], "energy_above_that_mixture_meV_per_atom": 161}, "notes_on_the_results": {"notes": ["Through its 6 O, Sn shares corners with 12 Sb. Through its 6 O, Sb shares edges with 3 Sb, and corners with 6 Sn.", "The formation energy is relative to grey Sn, rhombohedral Sb and O₂ molecules.", "The relaxed crystal is itself among the listed phases, one built by analogy with a form of PbSb₂O₆.", "No moments survive from a start with parallel spins.", "The band gap is indirect, from a point near k = (0.33, 0.33, 0.18) to A. The least direct gap lies at A. Here k is in the reciprocal axes of the conventional cell."]}, "run_times": {"relaxation_and_ground_state": ["The learned potential PET-MAD, first guess at the structure, which DFT may not use (9 atoms): 15 s on 4 vCPUs (AMD EPYC).", "Our DFT code, r²SCAN single point, 2 runs (9 atoms): 6 s (4×4×4 k-mesh) and 13 s (81 k-points, spin-polarised) on 4 vCPUs (Intel Xeon).", "Our DFT code, r²SCAN relaxation (9 atoms, 81 k-points, 5 steps): 12 s on 4 vCPUs (Intel Xeon).", "Our DFT code, r²SCAN relaxation (9 atoms, 7×7×7 k-mesh, 2 steps): 20 s on 16 vCPUs (Intel Xeon).", "Our DFT code, r²SCAN single point with band energies, 3 runs (9 atoms, 81 k-points): from 8 s (bands at 15 k-points) to 14 s (bands at 67 k-points) on 4 vCPUs (Intel Xeon), summing to 30 s.", "Our DFT code, r²SCAN+SOC single point with band energies (9 atoms, 4×4×4 k-mesh, bands at 11 k-points): 21 s on 4 vCPUs (Intel Xeon).", "Together these used 12 vCPU-minutes."]}}